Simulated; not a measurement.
{"formula": "C15H9ClO", "space_group": "P2_1", "property": "electric field gradients and quadrupole couplings", "method": {"name": "r²SCAN+rVV10", "program": "dft", "known_error": "In our tests on 74 crystals, 83 quadrupole couplings of various elements lay typically 10% from the measured ones, and within 25% four times in five, though small ones can be far off."}, "notes": ["The gradients are for atoms at rest. Vzz is the tensor's principal value of largest size. A coupling is the size of eQVzz/h, for the isotope's tabulated quadrupole moment Q (Stone, IAEA, INDC(NDS)-0833, 2021). A site's number counts its element's sites in the structure's order.", "Our tests had no ²H. Where water or a CH₃, NH₃ or NH₄ group turns, a measured coupling is an average, and can be far smaller."], "caution": "The crystal's structure or ground state is in some doubt; see the notes after the results.", "structure": {"cell": {"a": 3.763, "b": 10.383, "c": 13.434, "beta": 90.79}, "sites": [["C", "2a", 0.0373, 0, 0.2967], ["C", "2a", 0.0496, 0.1418, 0.3139], ["C", "2a", 0.0587, 0.7226, 0.8585], ["C", "2a", 0.0656, 0.733, 0.3116], ["C", "2a", 0.082, 0.2914, 0.772], ["C", "2a", 0.0775, 0.7397, 0.7553], ["C", "2a", 0.1002, 0.4262, 0.7804], ["C", "2a", 0.1767, 0.8174, 0.9238], ["C", "2a", 0.1868, 0.9398, 0.3808], ["C", "2a", 0.1972, 0.165, 0.4052], ["C", "2a", 0.2032, 0.8081, 0.3897], ["C", "2a", 0.217, 0.8554, 0.7189], ["C", "2a", 0.3012, 0.0425, 0.4522], ["C", "2a", 0.3224, 0.9292, 0.8851], ["C", "2a", 0.3433, 0.9495, 0.7832], ["H", "2a", 0.061, 0.1364, 0.1115], ["H", "2a", 0.0717, 0.6291, 0.3183], ["H", "2a", 0.156, 0.8049, 1.0036], ["H", "2a", 0.1918, 0.2326, 0.8317], ["H", "2a", 0.228, 0.4687, 0.8452], ["H", "2a", 0.2465, 0.2588, 0.4374], ["H", "2a", 0.2377, 0.8716, 0.6395], ["H", "2a", 0.3185, 0.762, 0.4547], ["H", "2a", 0.4593, 0.037, 0.7543], ["O", "2a", 0.4559, 0.0265, 0.5319], ["Cl", "2a", 0.4847, 0.0468, 0.9657]], "relaxed_in": "r²SCAN+rVV10", "starting_structure": "a measured one from the Crystallography Open Database"}, "values": {"sites": {"C1": {"Vzz_1e21_V_per_m2": 2.56, "asymmetry": 0.66}, "C2": {"Vzz_1e21_V_per_m2": 3.68, "asymmetry": 0.43}, "C3": {"Vzz_1e21_V_per_m2": 3.05, "asymmetry": 0.04}, "C4": {"Vzz_1e21_V_per_m2": 3.05, "asymmetry": 0.06}, "C5": {"Vzz_1e21_V_per_m2": 3.08, "asymmetry": 0.14}, "C6": {"Vzz_1e21_V_per_m2": 2.44, "asymmetry": 0.37}, "C7": {"Vzz_1e21_V_per_m2": 2.87, "asymmetry": 0.02}, "C8": {"Vzz_1e21_V_per_m2": 2.41, "asymmetry": 0.26}, "C9": {"Vzz_1e21_V_per_m2": 2.44, "asymmetry": 0.4}, "C10": {"Vzz_1e21_V_per_m2": 1.95, "asymmetry": 0.45}, "C11": {"Vzz_1e21_V_per_m2": 3.5, "asymmetry": 0.04}, "C12": {"Vzz_1e21_V_per_m2": 3.32, "asymmetry": 0.11}, "C13": {"Vzz_1e21_V_per_m2": 4.58, "asymmetry": 0.11}, "C14": {"Vzz_1e21_V_per_m2": -3.72, "asymmetry": 0.64}, "C15": {"Vzz_1e21_V_per_m2": 2.63, "asymmetry": 0.29}, "H1": {"Vzz_1e21_V_per_m2": 2.86, "asymmetry": 0.06, "isotope": "2H", "quadrupole_coupling_size_MHz": 0.198, "highest_NQR_line_MHz": 0.151}, "H2": {"Vzz_1e21_V_per_m2": 2.88, "asymmetry": 0.05, "isotope": "2H", "quadrupole_coupling_size_MHz": 0.199, "highest_NQR_line_MHz": 0.152}, "H3": {"Vzz_1e21_V_per_m2": 2.87, "asymmetry": 0.07, "isotope": "2H", "quadrupole_coupling_size_MHz": 0.198, "highest_NQR_line_MHz": 0.152}, "H4": {"Vzz_1e21_V_per_m2": 2.86, "asymmetry": 0.06, "isotope": "2H", "quadrupole_coupling_size_MHz": 0.197, "highest_NQR_line_MHz": 0.151}, "H5": {"Vzz_1e21_V_per_m2": 2.88, "asymmetry": 0.06, "isotope": "2H", "quadrupole_coupling_size_MHz": 0.199, "highest_NQR_line_MHz": 0.152}, "H6": {"Vzz_1e21_V_per_m2": 2.9, "asymmetry": 0.06, "isotope": "2H", "quadrupole_coupling_size_MHz": 0.201, "highest_NQR_line_MHz": 0.154}, "H7": {"Vzz_1e21_V_per_m2": 2.79, "asymmetry": 0.05, "isotope": "2H", "quadrupole_coupling_size_MHz": 0.193, "highest_NQR_line_MHz": 0.147}, "H8": {"Vzz_1e21_V_per_m2": 2.91, "asymmetry": 0.03, "isotope": "2H", "quadrupole_coupling_size_MHz": 0.201, "highest_NQR_line_MHz": 0.152}, "H9": {"Vzz_1e21_V_per_m2": 2.86, "asymmetry": 0.06, "isotope": "2H", "quadrupole_coupling_size_MHz": 0.198, "highest_NQR_line_MHz": 0.151}, "O": {"Vzz_1e21_V_per_m2": -17.7, "asymmetry": 0.28, "isotope": "17O", "quadrupole_coupling_size_MHz": 11.0, "highest_NQR_line_MHz": 3.24}, "Cl": {"Vzz_1e21_V_per_m2": 34.0, "asymmetry": 0.11, "Vzz_axis": "towards a neighbouring C", "isotope": "35Cl", "quadrupole_coupling_size_MHz": 67.1, "highest_NQR_line_MHz": 33.6}}}, "ground_state": {"method": "r²SCAN+rVV10", "program": "dft", "energy_above_hull_meV_per_atom": 230, "magnetic_order": "none"}, "notes_on_the_results": {"notes": ["Among the atoms of Cl, Vzz lies along 2 different directions.", "By Löwdin's projections, Cl's p orbital along the axis of Vzz holds 1.28 electrons, and the two across it 1.93 each on average. These counts move charge from anions to cations, so they compare only between sites with like neighbours, and to about 0.03 electron. In our tests such counts followed large changes of a gradient, but not always those of about 10%.", "The remaining notes are on the crystal's structure and ground state.", "Its volume ends 6% smaller than in the measured structure from which it began. The calculation leaves out thermal and zero-point expansion.", "In our tests on crystals of molecules, so narrow a gap in r²SCAN+rVV10 was typically 25 to 40% narrower than HSE06's, which may itself be too narrow."]}, "run_times": {"this_property": ["r²SCAN+rVV10 single point with electric field gradients (52 atoms, 84 k-points): 24 s on 16 vCPUs (AMD EPYC).", "r²SCAN+rVV10 single point (52 atoms, 84 k-points): 49 s on 16 vCPUs (AMD EPYC).", "Together these used 19 vCPU-minutes."]}}